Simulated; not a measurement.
{"formula": "GeSi3", "space_group": "P-4m2", "property": "point defect", "of": {"defect": "Ge vacancy"}, "method": {"name": "r²SCAN supercell at one k-point, searched from several starting structures in PBEsol, corrected for its size, and set against HSE06's band edges, with the energies of the states that are stable or nearly so from a larger supercell of 96 atoms", "program": "VASP 6.6.1, with our DFT code for the band edges and the permittivity, and pydefect 0.10.1 for the correction", "known_error": "This sort of defect wasn't checked systematically, but donors' levels deeper than 0.1 eV were 0.4 eV from measured ones on average, and anion vacancies' 0.6 eV; formation energies were 0.5 eV off for Schottky and Frenkel pairs, nearly all in halides, and a like calculation of neutral oxygen vacancies was 0.8 eV off; those tests had no larger supercell."}, "caution": "Some of these results are doubtful; see the notes after them.", "values": {"host_band_gap_eV": 0.93, "stable_charges": [0, -1], "transition_levels": [{"charges": "0/-1", "above_valence_band_eV": 0.71, "below_conduction_band_eV": 0.22}], "formation_energy_with_fermi_level_at_valence_band_top_eV": {"+1": 4.09, "0": 3.78, "-1": 4.49, "-2": 5.47, "-3": 7.18}, "formation_energy_with_fermi_level_in_mid_gap_eV": 3.78, "growth_for_these_energies": {"favours_the_defect": "most", "chemical_potentials_from_elements_at_0_K_eV": {"Ge": 0.0}, "in_equilibrium_with": ["the phases into which the crystal would decompose, in its place", "elemental Si"]}, "unpaired_electrons": {"0": 0, "-1": 1}, "capture_of_a_carrier": {"charge_before": -1, "captures": "hole", "zero_phonon_line_eV": 0.71, "relaxation_energy_eV": 0.18, "mean_phonon_energy_meV": 24, "huang_rhys_factor": 7.5, "classical_barrier_to_nonradiative_capture_eV": 0.39, "emission_peak_if_radiative_eV": 0.53, "emission_width_at_300_K_eV": 0.24}}, "structure": {"cell": {"a": 3.885, "c": 5.493}, "sites": [["Ge", "1a", 0, 0, 0], ["Si", "1c", 0.5, 0.5, 0.5], ["Si", "2g", 0, 0.5, 0.2549]], "relaxed_in": "r²SCAN", "starting_structure": "an ordered model of a disordered alloy, made by putting other elements into a structure from the Materials Project or the Crystallography Open Database and relaxing it with the learned potential PET-OMat"}, "ground_state": {"method": "r²SCAN", "program": "our DFT code", "energy_above_hull_meV_per_atom": 8, "magnetic_order": "none"}, "notes_on_the_results": {"notes": ["Charges from +2 to −4 were calculated, in a supercell of 48 atoms whose images lie 10.3 Å apart. There, at one mean-value k-point, away from Γ, VASP relaxed 22 defect structures with PBEsol, and then, with r²SCAN, the best at each charge that the defect held. A relaxation stops, often at its first step in the second functional, once it is predicted to gain under 4 meV more in the first or 8 meV in the second, and that gain is counted. One that runs out of steps may have up to 50 meV left. The size correction (after Kumagai and Oba) uses a static permittivity of 12.3.", "Aligned by the mean electrostatic potential, HSE06's valence-band top lies 0.23 eV below r²SCAN's, and its conduction-band bottom 0.12 eV above r²SCAN's, whose gap is 0.57 eV with the supercell's settings. Unless it is said below, a deep level stays put while those edges move, so its depth changes by that edge's shift.", "With r²SCAN, VASP also relaxed the states that are stable or nearly so in a larger supercell, of 96 atoms whose images lie 13.5 Å apart, and corrected them likewise. That changed their energies by +0.07 eV at +1, +0.18 eV at 0, +0.14 eV at −1 and −0.02 eV at −2. The results include those changes, while the structures, the relaxation that follows a capture and any other state's energy are the first cell's. Counting from the valence-band top, the first cell alone gave (0/−1) at 0.75 eV. A still larger cell might move the formation energy by up to as much again, either way.", "No positive state was found to be stable in the gap (though the crossing (+1/0) lies only 0.31 eV inside the valence band).", "At a charge of 0, its 4 nearest Si (at first 2.39 Å away) move by 0.2 to 0.4 Å inwards. At a charge of −1, with one unpaired electron and 55% of the atoms' spin on two Si, its 4 nearest Si (at first 2.39 Å away) move about 0.3 Å inwards.", "At a charge of +2 it or the atoms near it can rearrange, but the best such structure that was found misses being stable by 0.45 eV where it comes nearest: its 4 nearest Si (at first 2.39 Å away) move by up to 0.2 Å outwards and 0.4 Å inwards.", "These energies put the crystal 8 meV per atom above its competing phases of other formulas, which is within the functional's error, so it is taken as level with them, which narrows the chemical potentials' range or fixes them.", "At a charge of −1 the defect can capture a hole from the valence-band top, which frees 0.71 eV. The atoms then move, by 3.2 amu^½ Å in mass-weighted distance, and give 0.18 eV to phonons, so the emission peaks at 0.53 eV. By the forces that set off that motion, the phonons' mean energy is 24 meV, and so the Huang–Rhys factor is 7.5. That makes the band 0.16 eV wide at half its height in the cold, and 0.24 eV at 300 K. The two states' parabolas cross 0.39 eV up, which is the classical barrier to capture without light. Any error in HSE06's gap passes into these energies. Stiff modes rule the phonons' mean energy, so the Huang–Rhys factor is a lower bound. In our tests in GaN, this method's emission peaks were 0.15 to 0.9 eV too low.", "These numbers aren't settled, and are only for information. With the Fermi level at the valence-band top, the formation energy came out at 4.24 eV at a charge of +2.", "With the Fermi level at the valence-band top, the formation energy is 9.21 eV at a charge of −4. By these runs that charge is never stable, and in a larger cell the defect may not keep it.", "At a charge of +1 and −3, where it isn't stable, the last carriers may be the band's own, which only so small a cell holds near the defect. The size correction reaches 1.8 eV in the first supercell, so the energy at a charge of −3 is less sure.", "The remaining notes are on the crystal's structure and ground state.", "At its size, the gap in r²SCAN is typically 20 to 40% too narrow, by our tests, and can be under half the real one."]}, "run_times": {"this_property": ["Our DFT code, r²SCAN single point (4 atoms, 108 k-points): 3 s on 4 vCPUs (AMD EPYC).", "Our DFT code, HSE06 single point with band energies (4 atoms, 245 k-points, bands at 4 k-points): 32 s on 16 vCPUs (AMD EPYC).", "Our DFT code, r²SCAN single point with band energies (4 atoms, 216 k-points, bands at 4 k-points): 5 s on 4 vCPUs (AMD EPYC).", "Our DFT code, r²SCAN DFPT Γ-point phonons, permittivity and Born charges with their ground state (4 atoms, 256 k-points, 1,372-point k-mesh for the density and further k-points of its own for the field's response): 28 s on 4 vCPUs (AMD EPYC).", "pydefect, finite-size charge corrections, 29 runs: 1 to 3 s each on 4 vCPUs (AMD EPYC), summing to 61 s.", "Its runs, timed or not, include those on the perfect crystal, and any on an element, but not those behind its hull of competing phases."]}}